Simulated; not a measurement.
{"formula": "KBaVF6", "space_group": "P3m1", "property": "magnetocrystalline anisotropy and orbital moments", "method": {"name": "r²SCAN with spin–orbit coupling, in the projected form, by second variation", "program": "dft", "known_error": "Our tests hardly cover such a crystal, and so don't give its error. r²SCAN has no unique form for spins that can tilt. On 60 random magnets with small cells, in the DFT code but with older PAW data and coarser k-meshes, the spin–orbit part in its multicollinear form, which we trust less, differed from the projected form's by a median of 21%, and had the other sign for 6. In the projected form, second variation came within 10% of self-consistent runs for 56 of the 58 of those that had both."}, "notes": ["These values belong to the calculated collinear order, which may well not be the real one, and another order would have others.", "The anisotropy is for 0 K, and includes the dipolar energy. We haven't tested the orbital moments against measurements.", "The remaining notes are on the crystal's structure and ground state.", "In our tests on five chlorides and bromides, the gap in r²SCAN with a U was up to 1.5 eV too narrow. We have tested no fluoride, whose gap may be several eV too narrow.", "r²SCAN+U can choose the wrong magnetic order, or give one to a crystal that really has none."], "caution": "Some of these results are doubtful; see the notes after them.", "structure": {"cell": {"a": 5.725, "c": 4.534}, "sites": [["K", "1a", 0, 0, 0], ["Ba", "1b", "1/3", "2/3", 0.4419], ["V", "1c", "2/3", "1/3", 0.7357], ["F", "3d", 0.4985, 0.5015, 0.9564], ["F", "3d", 0.8291, 0.1709, 0.4962]], "relaxed_in": "r²SCAN+U (U = 1 eV on V)", "starting_structure": "a calculated one from the Alexandria database"}, "values": {"anisotropy_constant_MJ_per_m3": -0.16, "anisotropy_energy_meV_per_magnetic_atom": -0.13, "easy_plane_at_right_angles_to": "c", "direction_is_clear_of_the_known_error": null, "spin_magnetisation_T": 0.18, "orbital_moments_μB": {"spins along c": {"V": -0.023}, "spins along a": {"V": -0.037}}}, "ground_state": {"method": "r²SCAN+U", "program": "dft", "energy_above_hull_meV_per_atom": 0, "magnetic_order": "ferromagnetic", "kind_of_order_is_decided_in_this_method": false}, "notes_on_the_results": {"notes": ["These values may be far off, even in sign, since it is an insulator whose V has 2 of one spin's d orbitals, and none of the other's, over 80% full.", "Spin–orbit coupling is added to the collinear state by second variation. In r²SCAN the spin moments within atomic spheres are V 1.52 μB. This calculation leaves out the U, so its moments and gap differ from the ground state's. Without spin–orbit coupling, and on a rough k-mesh, the gap is about 1.2 eV.", "The spins come out lying in the plane at right angles to c. Along c they cost 0.129 meV per magnetic atom more, so K = −0.161 MJ/m³. In our tests on insulators semilocal functionals have missed by as much as this K, so which direction is easiest is in some doubt.", "In meV per magnetic atom, the energy along a less that along c is made of −0.130 from spin–orbit coupling in second variation and +0.001 from the dipolar fields between the atoms (without a sample's shape). Half the change in each element's spin–orbit energy is K +0.000, Ba +0.002, V −0.115, F −0.017. That splits what two elements cause together equally between them, and would add up to the first part if second order were exact.", "Orbital moments are means over a site's atoms, projected on orthogonalised (Löwdin) atomic orbitals, in second variation, and positive where parallel to the atom's spin.", "The anisotropy field 2|K|/M would be 2.23 T, but no field, magnetic hardness or energy product is given as a value where μ₀M is under 0.2 T.", "The dipolar part is summed over the spin density of the run without spin–orbit coupling. It leaves out each atom's field on itself, taking an atom to be all the points that lie nearest to it. With touching spheres as the atoms, it would be −0.001 meV per magnetic atom, in place of +0.001.", "In its projected form, r²SCAN sees the spin density only along the direction that is being tested, so a tilt of the spins away from that direction has no exchange field.", "The finest k-mesh has 640 points, with a smearing of 0.05 eV. The directions are compared by their free energies at that smearing. The PAW data and the cutoff, of 627 eV, are the defaults of the DFT code.", "The remaining notes are on the crystal's structure and ground state.", "The magnetic order is undecided, since the lowest states are too close to rank with confidence."]}, "run_times": {"this_property": ["r²SCAN single point (9 atoms, 80 k-points, spin-polarised): 29 s on 4 vCPUs (Intel Xeon).", "NumPy and SciPy, dipolar sum over the spin density: 14 s on 4 vCPUs (Intel Xeon).", "r²SCAN single point with force-theorem magnetic anisotropy, continued from the converged state (9 atoms, 80 k-points, 640-point k-mesh for the non-self-consistent bands, spin-polarised): 3.6 min on 4 vCPUs (Intel Xeon).", "Together these used 17 vCPU-minutes."]}}